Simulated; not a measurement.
{"material": "amorphous Ti₀.₆Sc₀.₄O₁.₈ on 4H-SiC", "family": "amorphous insulators on GaN and silicon carbide", "design": {"channel": "4H-SiC", "host": "Ti", "guest": "Sc", "share": 0.4, "nitrogen": 0}, "what": "one periodic stack of amorphous Ti₀.₆Sc₀.₄O₁.₈ and 4H-SiC(0001), with two interfaces", "formula": "Sc14Ti21C120H24O75Si120", "method": "Quenched from the melt with the learned potential PET-MAD, and partly relaxed in r²SCAN with the channel's inner planes held. The barriers use this stack's line-up, HSE06 edges for the channel, and dielectric-dependent PBE0 edges for the vibrating glass. The channel is two mirrored halves, whose backs are capped with hydrogen and face each other across a gap.", "check_against_measurements": {"summary": "Barriers for holes were compared with 18 photoemission values from three groups, mostly of simple oxides on GaN. A change of insulator within one group's values was 0.63 eV off, against 1.03 eV for predicting no change, but among the metal oxides alone it was hardly better than predicting no change. Barriers for electrons failed the same check (1.6 eV off, no better than no change), and oxynitrides, the interface's own dipole and the other properties are unchecked.", "properties": {"barrier for holes": {"bar": "missed, with an error in a change of 0.63 eV, where 0.5 was allowed and predicting no change gives 1.03", "least_change_taken_as_resolved": "0.65 eV"}}, "failed": {"barrier for electrons": "an error in a change of 1.63 eV, against a bar of 0.50 and 1.60 for predicting no change"}}, "known_limit": "Against 12 measured cases on GaN and SiC, ten of this method's conduction edges were within about 0.8 eV, as often high as low. MgO's was about 3 eV too low, and that of an oxide of Al and Ti 1.5 eV too high. So a change in the barrier for electrons between insulators was no better than predicting none.", "caveats": ["By our own rule, a cell is partly crystallised if its cations' strongest Bragg peak is over half a perfect crystal's. Glassy ones have 0.15 to 0.4 of it, and some lie between.", "The hybrid's gaps of these glasses can miss those of real films by about 2 eV either way. Silica's is 9.9 eV against a measured 8.9 (Afanas'ev and Stesmans, 2000), and MgO's barriers on GaN are 2.3 eV for holes and 0.1 for electrons, against a measured 1.2 and 2.8 (Supardan and colleagues, 2019)."], "quench_ps": 13.8, "partly_crystallised": false, "strongest_bragg_peak_of_the_cations": 0.322, "barriers_ev": {"electrons": -0.221, "holes": 2.032}, "r2scan_gap_at_one_k_point_ev": 1.141, "largest_force_left_ev_angstrom": 0.106, "structure_from_learned_potential": {"lattice_angstrom": [[9.228, 5.328, 0.0], [-9.228, 5.328, 0.0], [0.0, 0.0, 45.28]], "sites_fractional": [["Si", 0.9987, 0.5013, 0.6042], ["Si", 0.1631, 0.8327, 0.6042], ["Si", 0.9972, 0.9994, 0.6036], ["Si", 0.1671, 0.3343, 0.6061], ["Si", 0.3306, 0.6669, 0.6043], ["Si", 0.3309, 0.1673, 0.6068], ["Si", 0.4989, 0.5022, 0.6069], ["Si", 0.6643, 0.8332, 0.6053], ["Si", 0.4999, 0.0006, 0.6055], ["Si", 0.6647, 0.3306, 0.6062], ["Si", 0.8311, 0.6676, 0.606], ["Si", 0.8299, 0.1643, 0.6045], ["C", 0.166, 0.6678, 0.5904], ["C", 0.3325, 0.0005, 0.5922], ["C", 0.1651, 0.1667, 0.5916], ["C", 0.3334, 0.5014, 0.5915], ["C", 0.4984, 0.8333, 0.5915], ["C", 0.4988, 0.3347, 0.5928], ["C", 0.665, 0.6668, 0.592], ["C", 0.8304, 0.9986, 0.5906], ["C", 0.6649, 0.1657, 0.591], ["C", 0.8303, 0.5001, 0.5921], ["C", 0.9972, 0.8325, 0.5908], ["C", 0.9982, 0.3324, 0.5919], ["Si", 0.1668, 0.6669, 0.5492], ["Si", 0.3335, 0.0004, 0.5501], ["Si", 0.1666, 0.1669, 0.5499], ["Si", 0.3336, 0.5002, 0.5499], ["Si", 0.4998, 0.8334, 0.5497], ["Si", 0.4997, 0.3338, 0.5505], ["Si", 0.6662, 0.6664, 0.55], ["Si", 0.8326, 0.9995, 0.5493], ["Si", 0.6661, 0.1664, 0.5496], ["Si", 0.8323, 0.5, 0.55], ["Si", 0.9993, 0.8329, 0.5494], ["Si", 0.9997, 0.333, 0.5499], ["C", 0.1667, 0.5, 0.5358], ["C", 0.3333, 0.8333, 0.5358], ["C", 0.1667, 1.0, 0.5358], ["C", 0.3333, 0.3333, 0.5358], ["C", 0.5, 0.6667, 0.5358], ["C", 0.5, 0.1667, 0.5358], ["C", 0.6667, 0.5, 0.5358], ["C", 0.8333, 0.8333, 0.5358], ["C", 0.6667, 1.0, 0.5358], ["C", 0.8333, 0.3333, 0.5358], ["C", 0.0, 0.6667, 0.5358], ["C", 0.0, 0.1667, 0.5358], ["Si", 0.1667, 0.5, 0.494], ["Si", 0.3333, 0.8333, 0.494], ["Si", 0.1667, 1.0, 0.494], ["Si", 0.3333, 0.3333, 0.494], ["Si", 0.5, 0.6667, 0.494], ["Si", 0.5, 0.1667, 0.494], ["Si", 0.6667, 0.5, 0.494], ["Si", 0.8333, 0.8333, 0.494], ["Si", 0.6667, 1.0, 0.494], ["Si", 0.8333, 0.3333, 0.494], ["Si", 0.0, 0.6667, 0.494], ["Si", 0.0, 0.1667, 0.494], ["C", 0.1667, 0.6667, 0.4801], ["C", 0.3333, 0.0, 0.4801], ["C", 0.1667, 0.1667, 0.4801], ["C", 0.3333, 0.5, 0.4801], ["C", 0.5, 0.8333, 0.4801], ["C", 0.5, 0.3333, 0.4801], ["C", 0.6667, 0.6667, 0.4801], ["C", 0.8333, 0.0, 0.4801], ["C", 0.6667, 0.1667, 0.4801], ["C", 0.8333, 0.5, 0.4801], ["C", 0.0, 0.8333, 0.4801], ["C", 0.0, 0.3333, 0.4801], ["Si", 0.1667, 0.6667, 0.4384], ["Si", 0.3333, 0.0, 0.4384], ["Si", 0.1667, 0.1667, 0.4384], ["Si", 0.3333, 0.5, 0.4384], ["Si", 0.5, 0.8333, 0.4384], ["Si", 0.5, 0.3333, 0.4384], ["Si", 0.6667, 0.6667, 0.4384], ["Si", 0.8333, 0.0, 0.4384], ["Si", 0.6667, 0.1667, 0.4384], ["Si", 0.8333, 0.5, 0.4384], ["Si", 0.0, 0.8333, 0.4384], ["Si", 0.0, 0.3333, 0.4384], ["C", 1.0, 0.5, 0.4246], ["C", 0.1667, 0.8333, 0.4246], ["C", 0.0, 0.0, 0.4246], ["C", 0.1667, 0.3333, 0.4246], ["C", 0.3333, 0.6667, 0.4246], ["C", 0.3333, 0.1667, 0.4246], ["C", 0.5, 0.5, 0.4246], ["C", 0.6667, 0.8333, 0.4246], ["C", 0.5, 1.0, 0.4246], ["C", 0.6667, 0.3333, 0.4246], ["C", 0.8333, 0.6667, 0.4246], ["C", 0.8333, 0.1667, 0.4246], ["Si", 1.0, 0.5, 0.3828], ["Si", 0.1667, 0.8333, 0.3828], ["Si", 0.0, 0.0, 0.3828], ["Si", 0.1667, 0.3333, 0.3828], ["Si", 0.3333, 0.6667, 0.3828], ["Si", 0.3333, 0.1667, 0.3828], ["Si", 0.5, 0.5, 0.3828], ["Si", 0.6667, 0.8333, 0.3828], ["Si", 0.5, 1.0, 0.3828], ["Si", 0.6667, 0.3333, 0.3828], ["Si", 0.8333, 0.6667, 0.3828], ["Si", 0.8333, 0.1667, 0.3828], ["C", 0.1667, 0.6667, 0.3689], ["C", 0.3333, 0.0, 0.3689], ["C", 0.1667, 0.1667, 0.3689], ["C", 0.3333, 0.5, 0.3689], ["C", 0.5, 0.8333, 0.3689], ["C", 0.5, 0.3333, 0.3689], ["C", 0.6667, 0.6667, 0.3689], ["C", 0.8333, 0.0, 0.3689], ["C", 0.6667, 0.1667, 0.3689], ["C", 0.8333, 0.5, 0.3689], ["C", 0.0, 0.8333, 0.3689], ["C", 0.0, 0.3333, 0.3689], ["H", 0.1667, 0.6667, 0.3452], ["H", 0.3333, 0.0, 0.3452], ["H", 0.1667, 0.1667, 0.3452], ["H", 0.3333, 0.5, 0.3452], ["H", 0.5, 0.8333, 0.3452], ["H", 0.5, 0.3333, 0.3452], ["H", 0.6667, 0.6667, 0.3452], ["H", 0.8333, 0.0, 0.3452], ["H", 0.6667, 0.1667, 0.3452], ["H", 0.8333, 0.5, 0.3452], ["H", 0.0, 0.8333, 0.3452], ["H", 0.0, 0.3333, 0.3452], ["Si", 0.0009, 0.5039, 0.9988], ["Si", 0.1653, 0.8392, 0.9994], ["Si", 0.9988, 0.003, 0.9997], ["Si", 0.1703, 0.3396, 0.9997], ["Si", 0.3353, 0.6745, 0.0004], ["Si", 0.336, 0.1714, 0.9979], ["Si", 0.5001, 0.5028, 0.9999], ["Si", 0.6687, 0.8384, 0.0], ["Si", 0.5008, 0.0017, 0.9987], ["Si", 0.6704, 0.3384, 0.999], ["Si", 0.8347, 0.671, 0.9999], ["Si", 0.8365, 0.1687, 0.9994], ["C", 0.1673, 0.6716, 0.0131], ["C", 0.3349, 0.004, 0.0127], ["C", 0.168, 0.1699, 0.0126], ["C", 0.3359, 0.5062, 0.0139], ["C", 0.5021, 0.8376, 0.014], ["C", 0.5022, 0.3371, 0.0132], ["C", 0.6669, 0.6694, 0.0133], ["C", 0.8341, 0.0028, 0.0144], ["C", 0.6684, 0.17, 0.0124], ["C", 0.8345, 0.5039, 0.0136], ["C", 0.9991, 0.8369, 0.0141], ["C", 0.0017, 0.3369, 0.0131], ["Si", 0.1667, 0.6676, 0.0552], ["Si", 0.3337, 0.0008, 0.0549], ["Si", 0.1669, 0.167, 0.0549], ["Si", 0.3339, 0.5011, 0.0556], ["Si", 0.5003, 0.8341, 0.0556], ["Si", 0.5004, 0.3339, 0.0551], ["Si", 0.6667, 0.667, 0.0554], ["Si", 0.8335, 0.0005, 0.0557], ["Si", 0.6669, 0.1672, 0.0549], ["Si", 0.8334, 0.5006, 0.0553], ["Si", 0.9998, 0.8339, 0.0556], ["Si", 0.0002, 0.3339, 0.0551], ["C", 0.1667, 0.5, 0.0694], ["C", 0.3333, 0.8333, 0.0694], ["C", 0.1667, 1.0, 0.0694], ["C", 0.3333, 0.3333, 0.0694], ["C", 0.5, 0.6667, 0.0694], ["C", 0.5, 0.1667, 0.0694], ["C", 0.6667, 0.5, 0.0694], ["C", 0.8333, 0.8333, 0.0694], ["C", 0.6667, 1.0, 0.0694], ["C", 0.8333, 0.3333, 0.0694], ["C", 0.0, 0.6667, 0.0694], ["C", 0.0, 0.1667, 0.0694], ["Si", 0.1667, 0.5, 0.1112], ["Si", 0.3333, 0.8333, 0.1112], ["Si", 0.1667, 1.0, 0.1112], ["Si", 0.3333, 0.3333, 0.1112], ["Si", 0.5, 0.6667, 0.1112], ["Si", 0.5, 0.1667, 0.1112], ["Si", 0.6667, 0.5, 0.1112], ["Si", 0.8333, 0.8333, 0.1112], ["Si", 0.6667, 1.0, 0.1112], ["Si", 0.8333, 0.3333, 0.1112], ["Si", 0.0, 0.6667, 0.1112], ["Si", 0.0, 0.1667, 0.1112], ["C", 0.1667, 0.6667, 0.1251], ["C", 0.3333, 0.0, 0.1251], ["C", 0.1667, 0.1667, 0.1251], ["C", 0.3333, 0.5, 0.1251], ["C", 0.5, 0.8333, 0.1251], ["C", 0.5, 0.3333, 0.1251], ["C", 0.6667, 0.6667, 0.1251], ["C", 0.8333, 0.0, 0.1251], ["C", 0.6667, 0.1667, 0.1251], ["C", 0.8333, 0.5, 0.1251], ["C", 0.0, 0.8333, 0.1251], ["C", 0.0, 0.3333, 0.1251], ["Si", 0.1667, 0.6667, 0.1668], ["Si", 0.3333, 0.0, 0.1668], ["Si", 0.1667, 0.1667, 0.1668], ["Si", 0.3333, 0.5, 0.1668], ["Si", 0.5, 0.8333, 0.1668], ["Si", 0.5, 0.3333, 0.1668], ["Si", 0.6667, 0.6667, 0.1668], ["Si", 0.8333, 0.0, 0.1668], ["Si", 0.6667, 0.1667, 0.1668], ["Si", 0.8333, 0.5, 0.1668], ["Si", 0.0, 0.8333, 0.1668], ["Si", 0.0, 0.3333, 0.1668], ["C", 1.0, 0.5, 0.1806], ["C", 0.1667, 0.8333, 0.1806], ["C", 0.0, 0.0, 0.1806], ["C", 0.1667, 0.3333, 0.1806], ["C", 0.3333, 0.6667, 0.1806], ["C", 0.3333, 0.1667, 0.1806], ["C", 0.5, 0.5, 0.1806], ["C", 0.6667, 0.8333, 0.1806], ["C", 0.5, 1.0, 0.1806], ["C", 0.6667, 0.3333, 0.1806], ["C", 0.8333, 0.6667, 0.1806], ["C", 0.8333, 0.1667, 0.1806], ["Si", 1.0, 0.5, 0.2224], ["Si", 0.1667, 0.8333, 0.2224], ["Si", 0.0, 0.0, 0.2224], ["Si", 0.1667, 0.3333, 0.2224], ["Si", 0.3333, 0.6667, 0.2224], ["Si", 0.3333, 0.1667, 0.2224], ["Si", 0.5, 0.5, 0.2224], ["Si", 0.6667, 0.8333, 0.2224], ["Si", 0.5, 1.0, 0.2224], ["Si", 0.6667, 0.3333, 0.2224], ["Si", 0.8333, 0.6667, 0.2224], ["Si", 0.8333, 0.1667, 0.2224], ["C", 0.1667, 0.6667, 0.2364], ["C", 0.3333, 0.0, 0.2364], ["C", 0.1667, 0.1667, 0.2364], ["C", 0.3333, 0.5, 0.2364], ["C", 0.5, 0.8333, 0.2364], ["C", 0.5, 0.3333, 0.2364], ["C", 0.6667, 0.6667, 0.2364], ["C", 0.8333, 0.0, 0.2364], ["C", 0.6667, 0.1667, 0.2364], ["C", 0.8333, 0.5, 0.2364], ["C", 0.0, 0.8333, 0.2364], ["C", 0.0, 0.3333, 0.2364], ["H", 0.1667, 0.6667, 0.26], ["H", 0.3333, 0.0, 0.26], ["H", 0.1667, 0.1667, 0.26], ["H", 0.3333, 0.5, 0.26], ["H", 0.5, 0.8333, 0.26], ["H", 0.5, 0.3333, 0.26], ["H", 0.6667, 0.6667, 0.26], ["H", 0.8333, 0.0, 0.26], ["H", 0.6667, 0.1667, 0.26], ["H", 0.8333, 0.5, 0.26], ["H", 0.0, 0.8333, 0.26], ["H", 0.0, 0.3333, 0.26], ["Ti", 0.8512, 0.0332, 0.9354], ["O", 0.2803, 0.7797, 0.7976], ["O", 0.6655, 0.3115, 0.6417], ["O", 0.9823, 0.84, 0.8004], ["Ti", 0.5623, 0.8413, 0.7306], ["O", 0.5018, 0.5182, 0.6434], ["O", 0.1693, 0.5177, 0.8042], ["O", 0.5758, 0.9879, 0.7619], ["Ti", 0.3293, 0.5235, 0.9428], ["Ti", 0.264, 0.3344, 0.7434], ["Ti", 0.2161, 0.598, 0.7667], ["O", 0.4785, 0.3589, 0.8269], ["O", 0.139, 0.1532, 0.741], ["Sc", 0.0626, 0.3955, 0.8855], ["Sc", 0.69, 0.1906, 0.8943], ["O", 0.3752, 0.8631, 0.9068], ["O", 0.9857, 0.8265, 0.7425], ["O", 0.1696, 0.1396, 0.8082], ["Ti", 0.6485, 0.189, 0.673], ["O", 0.7204, 0.3075, 0.7525], ["O", 0.314, 0.81, 0.6891], ["O", 0.8445, 0.1549, 0.9634], ["O", 0.396, 0.7019, 0.7493], ["O", 0.5123, 0.6882, 0.9214], ["Sc", 0.3214, 0.174, 0.6849], ["O", 0.1327, 0.9824, 0.9094], ["O", 0.2426, 0.4771, 0.9094], ["O", 0.8328, 0.8466, 0.9197], ["O", 0.9826, 0.1532, 0.9078], ["O", 0.499, 0.9855, 0.9629], ["O", 0.8343, 0.6771, 0.9631], ["O", 0.0862, 0.6544, 0.7537], ["Ti", 0.1014, 0.1096, 0.8809], ["O", 0.8202, 0.143, 0.6409], ["O", 0.8697, 0.3695, 0.9038], ["O", 0.32, 0.3546, 0.7014], ["O", 0.5085, 0.9976, 0.6421], ["O", 0.3115, 0.9703, 0.7492], ["O", 0.9666, 0.1279, 0.6904], ["Ti", 0.8391, 0.0089, 0.6643], ["Ti", 0.7567, 0.1652, 0.7633], ["Sc", 0.8216, 0.3516, 0.8235], ["Sc", 0.987, 0.3133, 0.7087], ["O", 0.1391, 0.9744, 0.6925], ["O", 0.6559, 0.5115, 0.7066], ["O", 0.9932, 0.5062, 0.9633], ["Ti", 0.6744, 0.6828, 0.9348], ["O", 0.3515, 0.1874, 0.9623], ["O", 0.7525, 0.5726, 0.7664], ["O", 0.3263, 0.674, 0.6416], ["Ti", 0.0194, 0.8577, 0.9372], ["O", 0.977, 0.9794, 0.8547], ["O", 0.2526, 0.0922, 0.8606], ["Sc", 0.94, 0.9815, 0.7277], ["O", 0.0188, 0.6929, 0.6884], ["O", 0.1421, 0.8205, 0.6404], ["O", 0.0048, 0.702, 0.914], ["Ti", 0.3689, 0.2657, 0.7966], ["O", 0.342, 0.6836, 0.9634], ["Sc", 0.1827, 0.8092, 0.8884], ["Ti", 0.1379, 0.6431, 0.6672], ["O", 0.5019, 0.6975, 0.6906], ["O", 0.9804, 0.9865, 0.6403], ["O", 0.1507, 0.6176, 0.868], ["O", 0.6769, 0.0078, 0.9152], ["O", 0.845, 0.8463, 0.6867], ["O", 0.1486, 0.2807, 0.8607], ["Ti", 0.9411, 0.6963, 0.7747], ["O", 0.4499, 0.3278, 0.7556], ["O", 0.8637, 0.226, 0.7969], ["O", 0.3258, 0.1662, 0.6423], ["O", 0.506, 0.1837, 0.6942], ["O", 0.6623, 0.8385, 0.6421], ["Ti", 0.6413, 0.4246, 0.7413], ["O", 0.013, 0.5195, 0.6396], ["O", 0.6321, 0.9799, 0.6916], ["O", 0.673, 0.8428, 0.9637], ["Sc", 0.5118, 0.3215, 0.9368], ["O", 0.1534, 0.8281, 0.8433], ["Ti", 0.0051, 0.8366, 0.6671], ["O", 0.6767, 0.348, 0.9623], ["Sc", 0.466, 0.2078, 0.8545], ["O", 0.9463, 0.5737, 0.8114], ["O", 0.8102, 0.2968, 0.6928], ["O", 0.9856, 0.996, 0.9632], ["Sc", 0.1577, 0.8293, 0.7232], ["O", 0.1482, 0.4271, 0.7426], ["Sc", 0.8613, 0.5107, 0.934], ["Ti", 0.1011, 0.9656, 0.829], ["O", 0.7174, 0.8449, 0.7394], ["O", 0.2812, 0.375, 0.7852], ["Sc", 0.6636, 0.6442, 0.6751], ["O", 0.148, 0.85, 0.9638], ["O", 0.9809, 0.3682, 0.8443], ["O", 0.4958, 0.5037, 0.9623], ["O", 0.8763, 0.146, 0.7396], ["Sc", 0.3191, 0.4871, 0.6701], ["Ti", 0.3963, 0.9588, 0.781], ["Ti", 0.4745, 0.8402, 0.6692], ["O", 0.5239, 0.2258, 0.8991], ["Sc", 0.1015, 0.3035, 0.8173], ["O", 0.831, 0.6807, 0.6425], ["Ti", 0.4973, 0.864, 0.933], ["Ti", 0.1285, 0.6466, 0.8289], ["O", 0.1475, 0.5036, 0.6874], ["O", 0.6598, 0.213, 0.8506], ["O", 0.4114, 0.1041, 0.8051], ["O", 0.1836, 0.3465, 0.6413], ["O", 0.1925, 0.3648, 0.964], ["O", 0.6697, 0.5251, 0.9184]]}, "structure_after_r2scan": {"lattice_angstrom": [[9.228, 5.328, 0.0], [-9.228, 5.328, 0.0], [0.0, 0.0, 45.28]], "sites_fractional": [["Si", 0.9985, 0.4985, 0.6043], ["Si", 0.1631, 0.8305, 0.6042], ["Si", 0.9976, 0.9971, 0.6036], ["Si", 0.1664, 0.3318, 0.6062], ["Si", 0.3302, 0.6642, 0.6044], ["Si", 0.3308, 0.1648, 0.6069], ["Si", 0.499, 0.4994, 0.6068], ["Si", 0.6638, 0.8305, 0.6054], ["Si", 0.4997, 0.9983, 0.6058], ["Si", 0.6649, 0.3281, 0.6064], ["Si", 0.8308, 0.6646, 0.6059], ["Si", 0.83, 0.1622, 0.6049], ["C", 0.1656, 0.6654, 0.5906], ["C", 0.3325, 0.9985, 0.5924], ["C", 0.1651, 0.1647, 0.5918], ["C", 0.333, 0.499, 0.5917], ["C", 0.4979, 0.8312, 0.5917], ["C", 0.4989, 0.3322, 0.593], ["C", 0.6649, 0.6647, 0.5921], ["C", 0.8306, 0.9968, 0.591], ["C", 0.6649, 0.1636, 0.5914], ["C", 0.8303, 0.4976, 0.5922], ["C", 0.9972, 0.8304, 0.5909], ["C", 0.9978, 0.3302, 0.5921], ["Si", 0.1667, 0.6666, 0.5493], ["Si", 0.3334, 1.0, 0.5501], ["Si", 0.1666, 0.1665, 0.5499], ["Si", 0.3335, 0.4998, 0.5499], ["Si", 0.4997, 0.8329, 0.5497], ["Si", 0.4998, 0.3333, 0.5505], ["Si", 0.6662, 0.6661, 0.55], ["Si", 0.8326, 0.9993, 0.5494], ["Si", 0.6662, 0.1661, 0.5497], ["Si", 0.8323, 0.4994, 0.55], ["Si", 0.9992, 0.8326, 0.5494], ["Si", 0.9995, 0.3324, 0.5499], ["C", 0.1667, 0.5, 0.5358], ["C", 0.3333, 0.8333, 0.5358], ["C", 0.1667, 1.0, 0.5358], ["C", 0.3333, 0.3333, 0.5358], ["C", 0.5, 0.6667, 0.5358], ["C", 0.5, 0.1667, 0.5358], ["C", 0.6667, 0.5, 0.5358], ["C", 0.8333, 0.8333, 0.5358], ["C", 0.6667, 1.0, 0.5358], ["C", 0.8333, 0.3333, 0.5358], ["C", 0.0, 0.6667, 0.5358], ["C", 0.0, 0.1667, 0.5358], ["Si", 0.1667, 0.5, 0.494], ["Si", 0.3333, 0.8333, 0.494], ["Si", 0.1667, 1.0, 0.494], ["Si", 0.3333, 0.3333, 0.494], ["Si", 0.5, 0.6667, 0.494], ["Si", 0.5, 0.1667, 0.494], ["Si", 0.6667, 0.5, 0.494], ["Si", 0.8333, 0.8333, 0.494], ["Si", 0.6667, 1.0, 0.494], ["Si", 0.8333, 0.3333, 0.494], ["Si", 0.0, 0.6667, 0.494], ["Si", 0.0, 0.1667, 0.494], ["C", 0.1667, 0.6667, 0.4801], ["C", 0.3333, 0.0, 0.4801], ["C", 0.1667, 0.1667, 0.4801], ["C", 0.3333, 0.5, 0.4801], ["C", 0.5, 0.8333, 0.4801], ["C", 0.5, 0.3333, 0.4801], ["C", 0.6667, 0.6667, 0.4801], ["C", 0.8333, 0.0, 0.4801], ["C", 0.6667, 0.1667, 0.4801], ["C", 0.8333, 0.5, 0.4801], ["C", 0.0, 0.8333, 0.4801], ["C", 0.0, 0.3333, 0.4801], ["Si", 0.1667, 0.6667, 0.4384], ["Si", 0.3333, 0.0, 0.4384], ["Si", 0.1667, 0.1667, 0.4384], ["Si", 0.3333, 0.5, 0.4384], ["Si", 0.5, 0.8333, 0.4384], ["Si", 0.5, 0.3333, 0.4384], ["Si", 0.6667, 0.6667, 0.4384], ["Si", 0.8333, 0.0, 0.4384], ["Si", 0.6667, 0.1667, 0.4384], ["Si", 0.8333, 0.5, 0.4384], ["Si", 0.0, 0.8333, 0.4384], ["Si", 0.0, 0.3333, 0.4384], ["C", 1.0, 0.5, 0.4246], ["C", 0.1667, 0.8333, 0.4246], ["C", 0.0, 0.0, 0.4246], ["C", 0.1667, 0.3333, 0.4246], ["C", 0.3333, 0.6667, 0.4246], ["C", 0.3333, 0.1667, 0.4246], ["C", 0.5, 0.5, 0.4246], ["C", 0.6667, 0.8333, 0.4246], ["C", 0.5, 1.0, 0.4246], ["C", 0.6667, 0.3333, 0.4246], ["C", 0.8333, 0.6667, 0.4246], ["C", 0.8333, 0.1667, 0.4246], ["Si", 1.0, 0.5, 0.3828], ["Si", 0.1667, 0.8333, 0.3828], ["Si", 0.0, 0.0, 0.3828], ["Si", 0.1667, 0.3333, 0.3828], ["Si", 0.3333, 0.6667, 0.3828], ["Si", 0.3333, 0.1667, 0.3828], ["Si", 0.5, 0.5, 0.3828], ["Si", 0.6667, 0.8333, 0.3828], ["Si", 0.5, 1.0, 0.3828], ["Si", 0.6667, 0.3333, 0.3828], ["Si", 0.8333, 0.6667, 0.3828], ["Si", 0.8333, 0.1667, 0.3828], ["C", 0.1667, 0.6667, 0.3689], ["C", 0.3333, 0.0, 0.3689], ["C", 0.1667, 0.1667, 0.3689], ["C", 0.3333, 0.5, 0.3689], ["C", 0.5, 0.8333, 0.3689], ["C", 0.5, 0.3333, 0.3689], ["C", 0.6667, 0.6667, 0.3689], ["C", 0.8333, 0.0, 0.3689], ["C", 0.6667, 0.1667, 0.3689], ["C", 0.8333, 0.5, 0.3689], ["C", 0.0, 0.8333, 0.3689], ["C", 0.0, 0.3333, 0.3689], ["H", 0.1667, 0.6667, 0.3452], ["H", 0.3333, 0.0, 0.3452], ["H", 0.1667, 0.1667, 0.3452], ["H", 0.3333, 0.5, 0.3452], ["H", 0.5, 0.8333, 0.3452], ["H", 0.5, 0.3333, 0.3452], ["H", 0.6667, 0.6667, 0.3452], ["H", 0.8333, 0.0, 0.3452], ["H", 0.6667, 0.1667, 0.3452], ["H", 0.8333, 0.5, 0.3452], ["H", 0.0, 0.8333, 0.3452], ["H", 0.0, 0.3333, 0.3452], ["Si", 0.0008, 0.5017, 0.9991], ["Si", 0.1652, 0.8369, 0.9999], ["Si", 0.9989, 0.0007, 0.0001], ["Si", 0.1699, 0.3375, 0.0001], ["Si", 0.3349, 0.6714, 0.0005], ["Si", 0.3364, 0.1695, 0.9983], ["Si", 0.5002, 0.5002, 0.0003], ["Si", 0.6686, 0.8361, 0.0003], ["Si", 0.5002, 0.9985, 0.999], ["Si", 0.6703, 0.3354, 0.9992], ["Si", 0.8347, 0.6684, 0.0002], ["Si", 0.8367, 0.1661, 0.9995], ["C", 0.1674, 0.6695, 0.0131], ["C", 0.3349, 0.002, 0.0129], ["C", 0.1681, 0.1681, 0.0126], ["C", 0.336, 0.504, 0.0141], ["C", 0.5018, 0.8349, 0.0141], ["C", 0.5027, 0.3352, 0.0134], ["C", 0.667, 0.6675, 0.0133], ["C", 0.8341, 0.0007, 0.0145], ["C", 0.6684, 0.1673, 0.0123], ["C", 0.8344, 0.5016, 0.0136], ["C", 0.9991, 0.8349, 0.0143], ["C", 0.0014, 0.3348, 0.0132], ["Si", 0.1667, 0.6671, 0.0552], ["Si", 0.3336, 0.0004, 0.055], ["Si", 0.1668, 0.1666, 0.055], ["Si", 0.334, 0.5009, 0.0557], ["Si", 0.5002, 0.8335, 0.0556], ["Si", 0.5006, 0.3336, 0.0552], ["Si", 0.6666, 0.6666, 0.0554], ["Si", 0.8334, 0.0001, 0.0557], ["Si", 0.6669, 0.1667, 0.0549], ["Si", 0.8333, 0.5002, 0.0553], ["Si", 0.9996, 0.8335, 0.0557], ["Si", 1.0, 0.3334, 0.0552], ["C", 0.1667, 0.5, 0.0694], ["C", 0.3333, 0.8333, 0.0694], ["C", 0.1667, 1.0, 0.0694], ["C", 0.3333, 0.3333, 0.0694], ["C", 0.5, 0.6667, 0.0694], ["C", 0.5, 0.1667, 0.0694], ["C", 0.6667, 0.5, 0.0694], ["C", 0.8333, 0.8333, 0.0694], ["C", 0.6667, 1.0, 0.0694], ["C", 0.8333, 0.3333, 0.0694], ["C", 0.0, 0.6667, 0.0694], ["C", 0.0, 0.1667, 0.0694], ["Si", 0.1667, 0.5, 0.1112], ["Si", 0.3333, 0.8333, 0.1112], ["Si", 0.1667, 1.0, 0.1112], ["Si", 0.3333, 0.3333, 0.1112], ["Si", 0.5, 0.6667, 0.1112], ["Si", 0.5, 0.1667, 0.1112], ["Si", 0.6667, 0.5, 0.1112], ["Si", 0.8333, 0.8333, 0.1112], ["Si", 0.6667, 1.0, 0.1112], ["Si", 0.8333, 0.3333, 0.1112], ["Si", 0.0, 0.6667, 0.1112], ["Si", 0.0, 0.1667, 0.1112], ["C", 0.1667, 0.6667, 0.1251], ["C", 0.3333, 0.0, 0.1251], ["C", 0.1667, 0.1667, 0.1251], ["C", 0.3333, 0.5, 0.1251], ["C", 0.5, 0.8333, 0.1251], ["C", 0.5, 0.3333, 0.1251], ["C", 0.6667, 0.6667, 0.1251], ["C", 0.8333, 0.0, 0.1251], ["C", 0.6667, 0.1667, 0.1251], ["C", 0.8333, 0.5, 0.1251], ["C", 0.0, 0.8333, 0.1251], ["C", 0.0, 0.3333, 0.1251], ["Si", 0.1667, 0.6667, 0.1668], ["Si", 0.3333, 0.0, 0.1668], ["Si", 0.1667, 0.1667, 0.1668], ["Si", 0.3333, 0.5, 0.1668], ["Si", 0.5, 0.8333, 0.1668], ["Si", 0.5, 0.3333, 0.1668], ["Si", 0.6667, 0.6667, 0.1668], ["Si", 0.8333, 0.0, 0.1668], ["Si", 0.6667, 0.1667, 0.1668], ["Si", 0.8333, 0.5, 0.1668], ["Si", 0.0, 0.8333, 0.1668], ["Si", 0.0, 0.3333, 0.1668], ["C", 1.0, 0.5, 0.1806], ["C", 0.1667, 0.8333, 0.1806], ["C", 0.0, 0.0, 0.1806], ["C", 0.1667, 0.3333, 0.1806], ["C", 0.3333, 0.6667, 0.1806], ["C", 0.3333, 0.1667, 0.1806], ["C", 0.5, 0.5, 0.1806], ["C", 0.6667, 0.8333, 0.1806], ["C", 0.5, 1.0, 0.1806], ["C", 0.6667, 0.3333, 0.1806], ["C", 0.8333, 0.6667, 0.1806], ["C", 0.8333, 0.1667, 0.1806], ["Si", 1.0, 0.5, 0.2224], ["Si", 0.1667, 0.8333, 0.2224], ["Si", 0.0, 0.0, 0.2224], ["Si", 0.1667, 0.3333, 0.2224], ["Si", 0.3333, 0.6667, 0.2224], ["Si", 0.3333, 0.1667, 0.2224], ["Si", 0.5, 0.5, 0.2224], ["Si", 0.6667, 0.8333, 0.2224], ["Si", 0.5, 1.0, 0.2224], ["Si", 0.6667, 0.3333, 0.2224], ["Si", 0.8333, 0.6667, 0.2224], ["Si", 0.8333, 0.1667, 0.2224], ["C", 0.1667, 0.6667, 0.2364], ["C", 0.3333, 0.0, 0.2364], ["C", 0.1667, 0.1667, 0.2364], ["C", 0.3333, 0.5, 0.2364], ["C", 0.5, 0.8333, 0.2364], ["C", 0.5, 0.3333, 0.2364], ["C", 0.6667, 0.6667, 0.2364], ["C", 0.8333, 0.0, 0.2364], ["C", 0.6667, 0.1667, 0.2364], ["C", 0.8333, 0.5, 0.2364], ["C", 0.0, 0.8333, 0.2364], ["C", 0.0, 0.3333, 0.2364], ["H", 0.1667, 0.6667, 0.26], ["H", 0.3333, 0.0, 0.26], ["H", 0.1667, 0.1667, 0.26], ["H", 0.3333, 0.5, 0.26], ["H", 0.5, 0.8333, 0.26], ["H", 0.5, 0.3333, 0.26], ["H", 0.6667, 0.6667, 0.26], ["H", 0.8333, 0.0, 0.26], ["H", 0.6667, 0.1667, 0.26], ["H", 0.8333, 0.5, 0.26], ["H", 0.0, 0.8333, 0.26], ["H", 0.0, 0.3333, 0.26], ["Ti", 0.8477, 0.0235, 0.9361], ["O", 0.2757, 0.7561, 0.798], ["O", 0.6667, 0.3098, 0.6422], ["O", 0.9651, 0.8101, 0.8011], ["Ti", 0.5627, 0.8257, 0.7296], ["O", 0.5018, 0.5124, 0.6435], ["O", 0.1755, 0.4976, 0.8034], ["O", 0.5801, 0.9687, 0.7628], ["Ti", 0.3301, 0.515, 0.9427], ["Ti", 0.264, 0.3166, 0.7435], ["Ti", 0.2154, 0.5843, 0.7664], ["O", 0.4666, 0.3267, 0.8269], ["O", 0.1396, 0.1352, 0.741], ["Sc", 0.067, 0.3824, 0.8856], ["Sc", 0.6935, 0.1809, 0.8944], ["O", 0.3698, 0.8525, 0.9077], ["O", 0.9847, 0.8121, 0.7431], ["O", 0.1662, 0.1097, 0.8083], ["Ti", 0.6515, 0.1847, 0.6724], ["O", 0.7221, 0.2873, 0.7556], ["O", 0.3155, 0.8025, 0.6893], ["O", 0.8457, 0.1501, 0.9635], ["O", 0.3946, 0.6895, 0.7492], ["O", 0.5111, 0.6817, 0.9218], ["Sc", 0.3216, 0.1623, 0.6848], ["O", 0.13, 0.9779, 0.9104], ["O", 0.2474, 0.4518, 0.909], ["O", 0.8312, 0.8379, 0.92], ["O", 0.9775, 0.1374, 0.907], ["O", 0.4974, 0.98, 0.9631], ["O", 0.8338, 0.6725, 0.9633], ["O", 0.0837, 0.6378, 0.7531], ["Ti", 0.0919, 0.0875, 0.8808], ["O", 0.8189, 0.1388, 0.6415], ["O", 0.874, 0.3589, 0.904], ["O", 0.3181, 0.3413, 0.7012], ["O", 0.5099, 0.9943, 0.6425], ["O", 0.3118, 0.9491, 0.7502], ["O", 0.9665, 0.1177, 0.6903], ["Ti", 0.8402, 0.001, 0.6637], ["Ti", 0.7598, 0.1446, 0.7644], ["Sc", 0.8209, 0.3336, 0.8221], ["Sc", 0.9882, 0.3025, 0.7087], ["O", 0.1364, 0.9641, 0.6933], ["O", 0.6538, 0.4972, 0.7066], ["O", 0.9938, 0.5027, 0.9636], ["Ti", 0.6728, 0.6748, 0.9349], ["O", 0.3538, 0.1854, 0.9628], ["O", 0.747, 0.5487, 0.7656], ["O", 0.3259, 0.6681, 0.6418], ["Ti", 0.0174, 0.8492, 0.9381], ["O", 0.9688, 0.9538, 0.8552], ["O", 0.245, 0.058, 0.8608], ["Sc", 0.9407, 0.9659, 0.7269], ["O", 0.0189, 0.6839, 0.6883], ["O", 0.1438, 0.8169, 0.6406], ["O", 0.0053, 0.695, 0.9143], ["Ti", 0.3637, 0.2336, 0.7961], ["O", 0.3427, 0.6773, 0.9634], ["Sc", 0.18, 0.7969, 0.8879], ["Ti", 0.1398, 0.6346, 0.6671], ["O", 0.5028, 0.6879, 0.6906], ["O", 0.9815, 0.9813, 0.6404], ["O", 0.1584, 0.6043, 0.8699], ["O", 0.6748, 0.9991, 0.9158], ["O", 0.8443, 0.8374, 0.6865], ["O", 0.1393, 0.258, 0.8594], ["Ti", 0.9354, 0.674, 0.7746], ["O", 0.4514, 0.3077, 0.7553], ["O", 0.8691, 0.2019, 0.7986], ["O", 0.3254, 0.1612, 0.6426], ["O", 0.5091, 0.1751, 0.6947], ["O", 0.6611, 0.8341, 0.6422], ["Ti", 0.6402, 0.4017, 0.7403], ["O", 0.0123, 0.5131, 0.64], ["O", 0.6313, 0.9693, 0.6924], ["O", 0.6731, 0.8391, 0.9638], ["Sc", 0.5116, 0.3127, 0.9365], ["O", 0.1339, 0.792, 0.843], ["Ti", 0.0055, 0.827, 0.6668], ["O", 0.6765, 0.3434, 0.9624], ["Sc", 0.4607, 0.1797, 0.8546], ["O", 0.9447, 0.5499, 0.8091], ["O", 0.8099, 0.288, 0.6939], ["O", 0.9834, 0.9892, 0.9635], ["Sc", 0.1553, 0.8162, 0.7234], ["O", 0.1486, 0.4092, 0.7433], ["Sc", 0.8619, 0.5018, 0.934], ["Ti", 0.09, 0.9353, 0.8294], ["O", 0.717, 0.8282, 0.7388], ["O", 0.2769, 0.3455, 0.7853], ["Sc", 0.6641, 0.6338, 0.6751], ["O", 0.1471, 0.8455, 0.9643], ["O", 0.9935, 0.3783, 0.843], ["O", 0.4963, 0.5003, 0.9626], ["O", 0.8802, 0.133, 0.7398], ["Sc", 0.3192, 0.477, 0.6701], ["Ti", 0.3976, 0.9327, 0.7813], ["Ti", 0.4761, 0.8344, 0.6691], ["O", 0.5259, 0.2137, 0.8989], ["Sc", 0.0998, 0.283, 0.8161], ["O", 0.8308, 0.6746, 0.6425], ["Ti", 0.4942, 0.8557, 0.9339], ["Ti", 0.1211, 0.6108, 0.8301], ["O", 0.1495, 0.4972, 0.6883], ["O", 0.664, 0.2012, 0.8506], ["O", 0.4126, 0.0768, 0.8057], ["O", 0.1801, 0.3407, 0.6416], ["O", 0.1918, 0.3624, 0.9645], ["O", 0.6689, 0.5169, 0.9188]]}, "definitions": "The barrier for holes is the channel's valence edge less the insulator's, and that for electrons is the insulator's conduction edge less the channel's. By our own rule, the glass's valence edge passes over one filled level for every 20 anions, which in oxides usually puts it 0.2 to 0.7 eV under the highest, and with nitrogen can put it further. Its conduction edge passes over up to as many empty levels that are spread over fewer than ten atoms.", "run_times": ["r²SCAN and HSE06 on the channel's crystal (8 atoms): 8 s on 16 vCPUs (Intel Xeon).", "melt, quench and vibrations of the glass with PET-MAD, 6 runs (112 atoms): 1,436 to 2,249 s each on 4 vCPUs (AMD EPYC, Intel Xeon).", "r²SCAN relaxation of the glass in the DFT code, 6 runs (112 atoms): 162 to 376 s each on 16 vCPUs (AMD EPYC, Intel Xeon).", "levels of the glass in the DFT code, once with HSE06 and twice with dielectric-dependent PBE0, 6 runs (112 atoms): 349 to 673 s each on 16 vCPUs (AMD EPYC, Intel Xeon).", "melt and quench of the insulator on the channel with PET-MAD, 10 runs (278 atoms): 983 to 1,704 s each on 16 vCPUs (AMD EPYC, Intel Xeon).", "r²SCAN relaxation of the stack in the DFT code, 10 runs (374 atoms): 190 to 573 s each on 16 vCPUs (AMD EPYC, Intel Xeon)."]}